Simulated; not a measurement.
{"step": "CH2* → CH* + H*", "face": "HfSi(210)", "about": "Part of a network of reactions for the thermal atomic layer deposition of HfSi on itself. The slab was cut from the crystal at rev-vdW-DF2's lattice (a = 6.878, b = 3.778, c = 5.234 Å), and is 6.0 Å thick, with its lowest 42% of atoms held and Si outermost. In rev-vdW-DF2 it had the lowest surface energy of 39 endings of 9 low-index faces that aren't polar, each in its smallest cell, at chemical potentials midway between those of the film's equilibria with its two neighbouring solids. In rev-vdW-DF2's tests of this slab with Cl, CO and an adatom, a finer k-mesh than the energies' moved an energy of adsorption by up to 0.004 eV (0.2%), a wider cell (where the site was the same) by 0.009 eV (0.5%), and more held layers by 0.07 eV (4.1%), where the percentages are of those energies' mean size.", "method": "Plane-wave PAW DFT in our DFT code. rev-vdW-DF2 made the structures and vibrations, from starts that learned potentials proposed, and r²SCAN+rVV10, optB88-vdW and RPBE are single points on those structures. optB88-vdW is close kin to rev-vdW-DF2, so their agreement shows little, and RPBE has no dispersion, so it binds large fragments too weakly. A star marks what is adsorbed. Each fragment is alone in its cell on a clean face, where a film that grows is crowded and rough. Energies are electronic, with no zero-point energy unless they say so. The slab is Hf24Si24, with its lowest 20 atoms held, in a cell of 1.07 nm² by 20 Å, with a dipole correction. Its k-mesh is 2×2 shifted for structures and 3×3 for energies, which are extrapolated from a Gaussian smearing of 0.2 eV. Each energy had a search for lower electronic states. rev-vdW-DF2's also tested for a magnet, and the other methods have spin only where it found one. Wavenumbers are with the slab held still, so by the reduced mass the stretch of a bond to one of its atoms is too low, by up to about half where that atom is much the lighter. Reactants and products are each at their lowest found, and apart, from runs that aren't among those timed here. Atoms count as bonded within 1.22 times the sum of their covalent radii plus 0.1 Å, and hollows of different stacking aren't told apart.", "search": "The learned potential PET-MAD began 18 scans and 40 guesses with the bonds half made, and refined the lowest, which it also tried at 24 other places. Another learned potential climbed from 32 copies of the lowest tops. DFT tried 3 of the lowest paths, and a lower one may exist. Moves between sites and conformers are taken to be faster than the step. One calculator jumped between all these structures, which is the likely cause of any warning on its trajectory's energy.", "known_errors": ["Against 15 barriers of small molecules on Ru, Rh, Ir and NiAl, derived from measurements (three are those of functionals that match molecular beams, one of them RPBE), the mean absolute error was 0.41 eV (46% of the mean size) in rev-vdW-DF2, 0.50 (55%) in r²SCAN+rVV10, 0.35 (39%) in optB88-vdW and 0.16 (18%) in RPBE. On average rev-vdW-DF2 put the 7 from the gas 0.56 eV (77%) too low, the 5 splittings on the surface 0.29 eV (31%) too low and the 3 recombinations 0.28 eV (22%) too high. In rev-vdW-DF2, 29 differences between them of over 0.2 eV (0.87 on average) were 58% off, and 86% had the right sign. So rev-vdW-DF2 missed our pass mark (0.2 eV and 25%, with differences under 50% off and 85% right in sign). RPBE met it. Trends between faces are barely tested. No measured case had a halogen, a precursor or a large ligand, or was on Mo or a silicide.", "A random 162 steps were searched again on PET-MAD alone, about three times as hard and from another seed. In rev-vdW-DF2 its top was over 0.1 eV lower (about 14% of a typical barrier) in 24, and that much higher in 11. Only 10 of the lower ones were converged saddles that lead to the products, and those were at most 0.5 eV lower.", "As a test of the program alone, VASP made r²SCAN+rVV10 single points on the same structures for 1099 steps of smaller fragments without spin. Its barriers differed from our DFT code's by a mean 0.004 eV (0.6% of their mean size), and by at most 0.03."], "outcome": "The top is a saddle that was converged on DFT's forces, with a negative curvature along its mode. DFT relaxations from its two sides gave the structures before and after it. Those could stop at 0.05 eV/Å, so either may be a shelf and no true minimum.", "top_above_the_reactants_eV": {"rev-vdW-DF2": 0.97, "r²SCAN+rVV10": 1.06, "optB88-vdW": 1.0, "RPBE": 0.99, "range": "0.09 eV, 9% of their mean size (0.09 eV without RPBE)"}, "reaction_energy_eV": {"rev-vdW-DF2": 0.26, "r²SCAN+rVV10": 0.28, "optB88-vdW": 0.25, "RPBE": 0.31, "range": "0.06 eV, 22% of their mean size (0.03 eV without RPBE)", "signs": "agree"}, "rates": {"about": "By transition-state theory, at kT/h over the highest in free energy of the top and the two sides, with no tunnelling, diffusion or count of equivalent paths. Where two fragments meet, a constant is per site, and is to be multiplied by both coverages. The adsorbate's atoms vibrate harmonically on a rigid slab, with imaginary modes and those under 50 cm⁻¹ raised to that, which understates the entropy of what is loosely bound.", "°C": [200, 300, 400], "forward": {"rev-vdW-DF2_zero_point_change_to_the_top_eV": -0.13, "rev-vdW-DF2_prefactor_over_the_top_at_300_°C_per_s": "7.6e+12", "log10_rate_constant_per_s": {"rev-vdW-DF2": [3.9, 5.5, 6.6], "r²SCAN+rVV10": [2.9, 4.7, 6.0], "optB88-vdW": [3.5, 5.2, 6.4], "RPBE": [3.6, 5.3, 6.5], "range": [1.0, 0.8, 0.6], "range_without_RPBE": [1.0, 0.8, 0.6]}}, "backward": {"rev-vdW-DF2_zero_point_change_to_the_top_eV": -0.03, "rev-vdW-DF2_prefactor_over_the_top_at_300_°C_per_s": "8.9e+12", "log10_rate_constant_per_s": {"rev-vdW-DF2": [5.6, 6.9, 7.9], "r²SCAN+rVV10": [4.9, 6.4, 7.4], "optB88-vdW": [5.2, 6.6, 7.6], "RPBE": [5.9, 7.2, 8.1], "range": [1.0, 0.8, 0.7], "range_without_RPBE": [0.7, 0.5, 0.5]}}}, "in_rev-vdW-DF2": {"apart": {"CH2*": "C to 2 Hf and 1 Si", "CH*": "C to 2 Hf and 1 Si", "H*": "H to 2 Hf"}, "along_the_path": {"before": {"eV_against_the_top_on_the_structures_mesh": -0.96, "parting_C1–H2_Å": 1.11, "bonded": "C to 2 Hf and 1 Si"}, "top": {"eV_against_the_top_on_the_structures_mesh": 0.0, "parting_C1–H2_Å": 1.73, "bonded": "C to 2 Hf and 1 Si; H to 1 Hf"}, "after": {"eV_against_the_top_on_the_structures_mesh": -0.77, "parting_C1–H2_Å": 2.75, "bonded": "C to 2 Hf and 1 Si; H to 2 Hf"}}, "at_the_top": {"bonds_to_the_slab_Å": {"C1–Si(s)": [1.86], "C1–Hf(s)": [2.28, 2.33], "H2–Hf(s)": [1.93]}, "own_bonds_Å": {"C1–H3": 1.1}, "bader_charge_e": -1.64, "bader_charges_e": {"C1": -1.45, "H2": -0.24, "H3": 0.05}, "work_function_eV": {"clean": 4.4, "with_it": 4.34}, "d_band_centre_of_the_bonded_atoms_when_clean_eV": 1.43, "largest_move_of_a_slab_atom_Å": 0.28, "wavenumbers_cm-1": "1089i 279 413 536 574 686 795 1488 3014", "structure_Å": "C1 0.00 0.00 0.88; H2 1.68 -0.37 0.73; H3 0.03 -0.10 1.98; Hf(s) 0.96 -1.25 -0.83; Hf(s) -1.92 0.10 -0.34; Si(s) 0.28 1.66 0.10"}}, "run_times": ["a search for a fragment's poses with the learned potential PET-MAD (51 atoms): 68 s on 16 vCPUs (AMD EPYC).", "a search for a step's saddles with the learned potential PET-MAD (51 atoms): 582 s on 16 vCPUs (AMD EPYC).", "rev-vdW-DF2 search for a saddle and its ends in our DFT code, with the learned potential PET-MAD choosing the steps (51 atoms): 517 s on 16 vCPUs (AMD EPYC).", "rev-vdW-DF2 relaxation of a slab in our DFT code (48 atoms): 69 s on 16 vCPUs (Intel Xeon).", "rev-vdW-DF2 single point on a slab in our DFT code, with a search for lower electronic states, 3 runs (48 to 51 atoms): 19 to 487 s each on 16 vCPUs (AMD EPYC, Intel Xeon).", "r²SCAN+rVV10 single point on a slab in our DFT code, with a search for lower electronic states, 2 runs (48 to 51 atoms): 187 to 219 s each on 16 vCPUs (Intel Xeon).", "optB88-vdW single point on a slab in our DFT code, with a search for lower electronic states, 2 runs (48 to 51 atoms): 29 to 36 s each on 16 vCPUs (AMD EPYC, Intel Xeon).", "RPBE single point on a slab in our DFT code, with a search for lower electronic states, 2 runs (48 to 51 atoms): 28 to 43 s each on 16 vCPUs (AMD EPYC).", "searches for saddles and their ends with a learned potential, and not DFT (51 atoms): 15 s on one shared H100.", "rev-vdW-DF2 force constants of an adsorbate by finite differences in our DFT code (51 atoms): 167 s on 16 vCPUs (AMD EPYC)."]}